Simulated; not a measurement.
{"material": "A free film of zinc blende (F-43m) AlN with (110) faces, 5 layers of cations thick, at its crystal's own lattice, bare", "series": ["A free film of zinc blende (F-43m) AlN with (110) faces, at its crystal's own lattice, bare. What changes is the thickness.", "A free film of a compound in the phase zinc blende (F-43m) with (110) faces, 5 layers of cations thick, at its crystal's own lattice, bare. What changes is the compound."], "method": "Plane-wave PAW DFT in VASP 6.6.1, with static nuclei and a 600 eV cutoff, on a neutral periodic film of Al5N5 with 14 Å of vacuum and a dipole correction. It was cut from the crystal's r²SCAN+rVV10 structure (indexed on a cell of 4.362, 4.362 and 4.362 Å at 90.0°, 90.0° and 90.0°), with a face of 3.085 × 4.362 Å at 90.0°. Energies are on a 4×2 k-mesh that is shifted off Γ. Levels are on a 4×4 one with Γ, which can miss a band's edge, and so are HSE06's energies, as differences from r²SCAN+rVV10's. One-shot HSE06 is HSE06's energy and levels on r²SCAN+rVV10's orbitals, without self-consistency. There is no vibrational energy, substrate or electrode. The learned potential PET-MAD, with an electrostatic term of ours, relaxed 129 arrangements of a face on 1 cut between the layers of cations, with the inside held, and then 10 whole films. With its steps, r²SCAN+rVV10 relaxed 1 structure. No larger cell was searched, and no other phase unless the film fell into it. Every atom was free, with no symmetry. The other functionals' values are single points on that structure and on its crystal's. By our own marks, a film keeps its phase if at most a twentieth of its middle layers' bonds break, as few are new, and as vectors they lie within 0.35 Å of the crystal's on average. A bond that moves by over 1.2 Å counts as broken.", "known_errors": ["r²SCAN+rVV10's bare surface energies, as means over Wulff shapes, against 17 measured on oxides, nearly all by calorimetry on powders: 28% off on average (our mark is 25%), and 7 are too large in size; the changes between them are 79% off (mark 50%), and 37 of 49 go the right way. This missed our marks. The measurements disagree too: monoclinic ZrO2 has 3.45 J/m² by its heat of solution (Radha et al., 2009), and 1.93 by that of adsorbing water (Drazin and Castro, 2015).", "r²SCAN+rVV10's shifts of the outer atoms, against 18 from diffraction on TiO2, Al2O3, MgO and ZnO: 64% off on average (our mark is 40%), and 12 are too large in size; 16 of 18 have the right sign. This missed our marks.", "The crystals' ionisation energies in HSE06, one-shot or self-consistent, against 9 from photoemission on oxides and GaN: 7% off on average (our mark is 10%), and 3 are too large in size; the changes between them are 71% off (mark 50%), and 24 of 27 go the right way. This missed our marks.", "A search with twice the effort, from another seed, found a lower form, by over 0.02 J/m², in 0 of 40 bare films that keep their phase. The largest gain was 0.00 J/m², or 0% of their mean surface energy.", "The records give the forms so found, but a film with no such start may have missed as much.", "In PBEsol, Quantum ESPRESSO's energies for each area differ from VASP's by 1.1% on average, in 82 of our bare films.", "On average over the 39 of our bare AlN films that had both, one-shot HSE06 differs from self-consistent HSE06 by 0.2% in the energy for each area, +0.12 eV (+1.9%) in the ionisation energy and +0.01 eV (+0.3%) in the gap."], "thickness_at_the_crystal's_density_nm": 0.77, "r²SCAN+rVV10_phase": "Of the 12 bonds that its middle has as cut, it has broken 0, and it has made 0 new. As vectors they lie 0.07 Å from the crystal's. The coordination there is 4.0. So it keeps its phase.", "energies": {"about": "The film's energy over that of its crystal, for the area of its two faces, so it's their mean.", "surface_energy_J_per_m2": {"r²SCAN+rVV10": 2.749, "r²SCAN": 2.555, "PBEsol": 2.466, "LDA": 2.601, "one-shot HSE06": 2.468, "HSE06": 2.461, "spread_as_percent_of_the_main_value": 10}, "the_compound's_usual_phase": "wurtzite (P6₃mc)", "the_film's_energy_over_that_phase's_crystal_meV_per_cation": {"r²SCAN+rVV10": 971.3, "r²SCAN": 906.6, "PBEsol": 873.2, "LDA": 919.2, "one-shot HSE06": 880.4, "HSE06": 878.2}, "its_own_crystal's_part_of_that_meV_per_cation": {"r²SCAN+rVV10": 47.6, "r²SCAN": 48.1, "PBEsol": 44.7, "LDA": 45.3, "one-shot HSE06": 51.4, "HSE06": 51.5}}, "r²SCAN+rVV10_stress": {"about": "The film's stress beyond its crystal's, as the mean of its two faces. It's positive where a face would shrink, and x is along the cell's first axis.", "surface_stress_N_per_m": {"xx": -1.89, "yy": 0.15, "xy": 0.01}}, "levels_eV": {"the_top's_vacuum_over_the_bottom's": {"r²SCAN+rVV10": 0.0, "r²SCAN": 0.0, "PBEsol": 0.0, "LDA": 0.0, "HSE06": 0.0}, "about_the_edges": "Against the vacuum beside each face. The film's own edges are its last filled and first empty levels, wherever in the film they lie. The crystal's edges are those of the bulk, placed by the mean potential at the middle layers' cations, so they leave out surface states and confinement.", "the_film's_own_edges": {"r²SCAN+rVV10": {"top": {"ionisation_energy": 5.66, "electron_affinity": 2.87}, "bottom": {"ionisation_energy": 5.66, "electron_affinity": 2.87}, "gap": 2.79}, "one-shot HSE06": {"top": {"ionisation_energy": 6.27, "electron_affinity": 2.73}, "bottom": {"ionisation_energy": 6.27, "electron_affinity": 2.72}, "gap": 3.54}, "HSE06": {"top": {"ionisation_energy": 6.16, "electron_affinity": 2.61}, "bottom": {"ionisation_energy": 6.16, "electron_affinity": 2.6}, "gap": 3.56}}, "the_crystal's_edges": {"r²SCAN+rVV10": {"top": {"ionisation_energy": 6.59, "electron_affinity": 2.7}, "bottom": {"ionisation_energy": 6.59, "electron_affinity": 2.7}, "gap": 3.89}, "one-shot HSE06": {"top": {"ionisation_energy": 7.16, "electron_affinity": 2.69}, "bottom": {"ionisation_energy": 7.16, "electron_affinity": 2.69}, "gap": 4.47}, "HSE06": {"top": {"ionisation_energy": 7.04, "electron_affinity": 2.49}, "bottom": {"ionisation_energy": 7.04, "electron_affinity": 2.49}, "gap": 4.55}}}, "r²SCAN+rVV10_structure": {"about": "Coordinations are Hoppe's effective ones, with their weighted bond lengths. An anion's charge is Bader's, with its hydrogens'. A face's anions are those down to 1.2 Å under its outer layer of cations.", "space_group_within_0.05_A": "Pmm2", "its_cut_leaves_two_like_faces": true, "the_crystal": {"coordination": 4.0, "bond_A": 1.889, "bader_charge_e": 2.41, "anions": ["1 N on 4 cations at 1.89 Å, -2.41 e"]}, "layers_of_cations_from_the_top": {"coordination": [3.0, 4.0, 4.0, 4.0, 3.0], "bond_A": [1.801, 1.885, 1.9, 1.885, 1.801], "bader_charge_e": [2.35, 2.41, 2.4, 2.41, 2.35]}, "spacings_between_them_A": [1.31, 1.586, 1.586, 1.31], "their_changes_from_the_crystal's_percent": [-15.1, 2.9, 2.9, -15.1], "each_face's_anions_and_any_foreign_ones_inside": {"top": ["1 N on 3 cations at 1.81 Å, -2.34 e"], "bottom": ["1 N on 3 cations at 1.81 Å, -2.34 e"]}, "cell_A": [[3.085, 0.0, 0.0], [0.0, 4.362, 0.0], [0.0, 0.0, 20.1]], "fractional_positions": {"N": "0.4998 0.7615 0.6527; 0.9998 0.2557 0.5772; 0.4999 0.7500 0.5000; 0.9998 0.2557 0.4228; 0.4999 0.7616 0.3473", "Al": "0.9998 0.9608 0.6441; 0.4998 0.5024 0.5789; 0.9999 0.0016 0.5000; 0.4999 0.5024 0.4211; 0.9999 0.9608 0.3559"}}, "run_times": ["a crystal's r²SCAN+rVV10 relaxation in VASP, with steps from PET-MAD, 2 runs (2 to 4 atoms): 86 to 162 s each on 8 vCPUs (AMD EPYC).", "a search of the faces with the learned potential PET-MAD, 2 runs (10 atoms): 38 to 83 s each on 16 vCPUs (AMD EPYC, Intel Xeon).", "a film's r²SCAN+rVV10 relaxation in VASP, with steps from PET-MAD (10 atoms): 192 s on 8 vCPUs (AMD EPYC).", "a film's single points in VASP, in r²SCAN+rVV10, r²SCAN, PBEsol and the LDA, with Bader's charges by critic2 (10 atoms): 177 s on 8 vCPUs (Intel Xeon).", "a film's one-shot HSE06 single point in VASP, after one in r²SCAN+rVV10 (10 atoms): 124 s on 8 vCPUs (Intel Xeon).", "a film's HSE06 single point in VASP, after one in r²SCAN+rVV10 (10 atoms): 182 s on 16 vCPUs (Intel Xeon).", "a crystal's single points in VASP, in r²SCAN+rVV10, r²SCAN, PBEsol and the LDA, with Bader's charges by critic2, 3 runs (2 to 4 atoms): 71 to 229 s each on 8 vCPUs (AMD EPYC, Intel Xeon).", "a crystal's one-shot HSE06 single point in VASP, after one in r²SCAN+rVV10, 3 runs (2 to 4 atoms): 40 to 73 s each on 8 vCPUs (AMD EPYC).", "a crystal's HSE06 single point in VASP, after one in r²SCAN+rVV10, 3 runs (2 to 4 atoms): 162 to 259 s each on 16 vCPUs (AMD EPYC, Intel Xeon)."]}